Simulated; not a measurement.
{"formula": "CsGeTaS5", "space_group": "P-1", "property": "Seebeck coefficient against doping and temperature", "of": {"carriers": "electrons"}, "method": {"name": "Boltzmann equation at a constant relaxation time, on HSE06's bands with spin–orbit coupling, as our own script fitted them to its levels and r²SCAN's", "program": "The DFT code and BoltzTraP2 26.3.1", "known_error": "In our only tests with gaps over 1 eV in r²SCAN, on three oxides and TiCoSb, whose gaps reach 2.2 eV, it fell short of all 14 measured coefficients, typically by a third. Our checks add no k-points between the lines that a note describes, so a value can occasionally be off by several times what they show, above all where many bands cross near an edge, as in a supercell."}, "notes": ["Each mass is that of one parabolic band with as many electrons and the same conductivity or Seebeck coefficient.", "While one sign of carrier conducts, the coefficient depends on how the relaxation time changes with energy, and not on its length. The second set of values has scattering in proportion to the density of states, which in doped crystals missed measurements by more, nearly always falling short, and sometimes had the wrong sign.", "The highest power factor is sought among the dopings of 10¹⁷ to 10²¹ per cm³ that give the coefficient the carriers' own sign, and leave the Fermi level within 0.5 eV of the gap.", "Doping only moves the Fermi level in the static crystal's bands, which is crude at 10²¹ per cm³. Phonon drag and polarons are left out, and whether the crystal can be so doped or so heated isn't calculated.", "The remaining notes are on the crystal's structure and ground state.", "The gap in r²SCAN+rVV10 is typically 20 to 30% too narrow, by our tests."], "caution": "Some of these results are doubtful; see the notes after them.", "values": {"net_doping_per_cm3": [1e+18, 1e+19, 1e+20, 1e+21], "seebeck_coefficient_microvolt_per_K": {"300 K": [-535, -337, -143, -22], "600 K": [-603, -405, -209, -41], "900 K": [-640, -442, -245, -56]}, "seebeck_coefficient_with_scattering_by_density_of_states_microvolt_per_K": {"300 K": [-521, -322, -126, -39], "600 K": [-580, -382, -186, -53], "900 K": [-622, -424, -228, -64]}, "seebeck_coefficient_by_axis_microvolt_per_K": {"best conducting": {"300 K": [-537, -339, -146, -24], "600 K": [-607, -409, -214, -43], "900 K": [-645, -447, -250, -58]}, "second": {"300 K": [-521, -323, -125, 23], "600 K": [-569, -371, -170, 23], "900 K": [-594, -396, -195, 12]}, "third": {"300 K": [null, null, null, null], "600 K": [null, null, null, null], "900 K": [null, null, null, null]}}, "conductivity_over_relaxation_time_1e18_per_ohm_m_s": {"300 K": [0.049, 0.48, 4.7, 34], "600 K": [0.044, 0.44, 4.3, 32], "900 K": [0.04, 0.4, 3.9, 30]}, "conductivity_over_relaxation_time_by_axis_1e18_per_ohm_m_s": {"best conducting": {"300 K": [0.13, 1.3, 12, 97], "600 K": [0.12, 1.2, 12, 92], "900 K": [0.11, 1.1, 11, 87]}, "second": {"300 K": [0.02, 0.2, 1.8, 3.9], "600 K": [0.015, 0.15, 1.4, 3.8], "900 K": [0.011, 0.11, 1.0, 3.5]}, "third": {"300 K": [null, null, null, null], "600 K": [null, null, null, null], "900 K": [null, null, null, null]}}, "undoped_seebeck_coefficient_microvolt_per_K": {"900 K": -639}, "undoped_seebeck_coefficient_with_scattering_by_density_of_states_microvolt_per_K": {"900 K": -928}, "undoped_seebeck_coefficient_by_axis_microvolt_per_K": {"best conducting": {"900 K": -900}, "second": {"900 K": 320}, "third": {"900 K": 427}}, "undoped_conductivity_over_relaxation_time_1e18_per_ohm_m_s": {"900 K": 0.0004}, "undoped_conductivity_over_relaxation_time_by_axis_1e18_per_ohm_m_s": {"best conducting": {"900 K": 0.00094}, "second": {"900 K": 0.00017}, "third": {"900 K": 8.1e-05}}, "undoped_carriers_of_each_sign_per_cm3": {"900 K": 8000000000000000.0}, "fermi_level_above_the_conduction_band_bottom_eV": {"300 K": [-0.1, -0.04, 0.03, 0.26], "600 K": [-0.25, -0.13, 0.0, 0.26], "900 K": [-0.42, -0.24, -0.05, 0.26]}, "conductivity_mass_in_electron_masses": {"300 K": [0.58, 0.58, 0.6, 0.84], "600 K": [0.64, 0.64, 0.66, 0.88], "900 K": [0.7, 0.7, 0.72, 0.94]}, "seebeck_mass_in_electron_masses": {"300 K": [1.4, 1.4, 1.2, 0.73], "600 K": [1.2, 1.2, 1.1, 0.68], "900 K": [1.0, 1.0, 1.0, 0.63]}, "highest_power_factor_over_relaxation_time_1e10_W_per_m_K2_s": {"300 K": 9.8, "600 K": 20, "900 K": 27}, "doping_at_that_power_factor_per_cm3": {"300 K": 7e+19, "600 K": 2e+20, "900 K": 2e+20}, "seebeck_coefficient_at_that_power_factor_microvolt_per_K": {"300 K": -168, "600 K": -166, "900 K": -178}, "gap_of_these_bands_eV": 1.7}, "structure": {"cell": {"a": 7.036, "b": 7.181, "c": 9.189, "alpha": 69.43, "beta": 77.63, "gamma": 74.09}, "sites": [["Cs", "2i", 0.0921, 0.3666, 0.3175], ["Ge", "2i", 0.4786, 0.7036, 0.3749], ["Ta", "2i", 0.2606, 0.9712, 0.9949], ["S", "2i", 0.0671, 0.7736, 0.9663], ["S", "2i", 0.1918, 0.8695, 0.2897], ["S", "2i", 0.2832, 0.1265, 0.7054], ["S", "2i", 0.4261, 0.6162, 0.6396], ["S", "2i", 0.4268, 0.2467, 0.9945]], "relaxed_in": "r²SCAN+rVV10", "starting_structure": "a calculated one from the Materials Project"}, "ground_state": {"method": "r²SCAN+rVV10", "program": "dft", "energy_above_hull_meV_per_atom": 0, "magnetic_order": "none"}, "notes_on_the_results": {"notes": ["The bands are r²SCAN's, corrected by a fit to HSE06's own levels at 37 k-points. Near the edges the fit misses a point that is left out of it by about 8 meV, on average.", "The bands have a gap of 1.70 eV, against a gap of 1.24 eV in r²SCAN with spin–orbit coupling.", "Within 0.3 eV of their bottom, the conduction bands have minima at Γ (one valley).", "The sums count the calculated bands' states within 1.2 eV of the band edges, with BoltzTraP2's limit on the Fermi function's argument (fd._FD_XMAX) set to 60. For the second set, our script finds the mean squared velocity at each energy in bins of 0.005 meV, on up to eight randomly shifted k-meshes.", "BoltzTraP2 interpolated the bands from 1,634 k-points that symmetry leaves distinct, and misses further points near the edges by about 1 meV. The crystal's lattice planes lie up to 8.5 Å apart, so each k-point near a band edge was put on a line of 16 across the zone, at right angles to those planes. As a check, the sums were repeated with lines of half as many, and with a Fourier series that is smoother from one line to the next, each time with other random shifts. That changes the given tables of Seebeck coefficients and conductivities by 2% or less, with a coefficient's size taken as at least 86 μV/K and at most 500. The values along an axis are null wherever it conducts under 2% as well as the best, since the fit's errors of a few meV can exceed the bands' own dispersion along it.", "The undoped values hang on the gap, and the coefficient above all on the assumption that electrons and holes have the same relaxation time. At 900 K they hold only for a perfect crystal, since a real one's defects can outnumber so few carriers. At 300 and 600 K so few carriers cross the gap that they aren't given.", "The values without an axis are for grains of all orientations side by side. In so low a symmetry the axes are the conductivity's principal ones, which are found anew at each doping and temperature. It can conduct under 5% as well along the second and along the third as it does at best, so the coefficient there is of little use."]}, "run_times": {"this_property": ["r²SCAN single point (16 atoms, 24 k-points): 12 s on 4 vCPUs (AMD EPYC).", "r²SCAN single point (16 atoms, 112 k-points): 14 s on 16 vCPUs (AMD EPYC).", "r²SCAN single point with band energies, 2 runs (16 atoms, 24 k-points): 8 s (bands at 22 k-points) and 11 s (bands at 105 k-points) on 16 vCPUs (AMD EPYC).", "r²SCAN single point with band energies (16 atoms, 24 k-points, bands at 15 k-points): 14 s on 4 vCPUs (AMD EPYC).", "r²SCAN+SOC single point with band energies, 8 runs (16 atoms, 24 k-points): from 16 s (bands at 7 k-points) to 1.8 min (bands at 81 k-points) on 16 vCPUs, summing to 7.5 min.", "Gaussian-process model of a hybrid's correction to the bands, 3 runs: 2 to 3 s each on 4 vCPUs (AMD EPYC), summing to 8 s.", "HSE06+SOC single point with band energies, 2 runs (16 atoms, 12 k-points, light settings): 2.3 min (bands at 12 k-points) and 3.0 min (bands at 18 k-points) on 32 vCPUs (Intel Xeon).", "r²SCAN+SOC single point with band energies, 12 runs (16 atoms, 24 k-points): from 51 s (bands at 105 k-points) to 5.1 min (bands at 104 k-points) on 16 vCPUs (Intel Xeon), summing to 24 min.", "BoltzTraP2, band interpolation and Boltzmann transport, 3 runs (16 atoms, 13 bands): from 12 s (818 irreducible k-points) to 19 s (1,634 irreducible k-points) on 4 vCPUs (AMD EPYC), summing to 47 s.", "BoltzTraP2, band interpolation and search for valleys (16 atoms, 13 bands, 385 irreducible k-points): 3 s on 4 vCPUs (AMD EPYC).", "Together these used 12 vCPU-hours."]}}